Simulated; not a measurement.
{"formula": "Sr2CoZrO6", "space_group": "Fm-3m", "property": "Bader charges", "method": {"name": "r²SCAN+U (U = 2.3 eV on Co), with Bader's analysis of the density", "program": "our DFT code", "known_error": "In our tests on over 100 crystals, our DFT code's and VASP's mean charges of an element differed by 0.01 e in the median, and by about 0.3 e at most, in perchlorates, where our DFT code's match a calculation with all the electrons."}, "notes": ["A Bader charge is not an oxidation state: in a salt it's usually smaller, and in an alloy it also counts how the atoms share the space.", "Our own script averages the atoms' charges, and gives any maximum of the density on a bond between two like atoms of a non-metal or metalloid to those atoms.", "The remaining notes are on the crystal's structure and ground state.", "In our tests on oxides, the gap in r²SCAN with a U missed measured ones by 0.5 eV on average, and was about as often too wide as too narrow.", "r²SCAN+U can choose the wrong magnetic order, or give one to a crystal that really has none."], "structure": {"cell": {"a": 7.863}, "sites": [["Sr", "8c", 0.25, 0.25, 0.25], ["Co", "4a", 0, 0, 0], ["Zr", "4b", 0.5, 0.5, 0.5], ["O", "24e", 0.2381, 0, 0]], "relaxed_in": "r²SCAN+U (U = 2.3 eV on Co)", "starting_structure": "a calculated one from the Alexandria database"}, "values": {"mean_charges_e": {"Sr": 1.63, "Co": 1.75, "Zr": 2.58, "O": -1.26}, "mean_basin_volumes_Å3": {"Sr": 15.7, "Co": 6.5, "Zr": 9.6, "O": 12.3}}, "ground_state": {"method": "r²SCAN+U", "program": "our DFT code", "energy_above_hull_meV_per_atom": 33, "magnetic_order": "antiferromagnetic"}, "run_times": {"this_property": ["Our DFT code, r²SCAN+U single point with Bader charges (20 atoms, 200 k-points, spin-polarised): 64 s on 16 vCPUs (Intel Xeon)."]}}